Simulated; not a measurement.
{"formula": "Ba2Zn2ClF7", "space_group": "P2_1/m", "property": "effective masses", "method": {"name": "r²SCAN without spin–orbit coupling or phonons, as the bare bands' conductivity masses, averaged over each edge's carriers at 300 K", "program": "The DFT code and BoltzTraP2 26.3.1", "known_error": "In our tests against HSE06 with spin–orbit coupling, r²SCAN's mean masses were 8% off for the electrons of 12 semiconductors and 13% off for the holes of nine, which were mostly too light."}, "notes": ["A carrier's mass is the harmonic mean over directions.", "The distance to the next band is the least at one k-point, among the states within 0.1 eV of the edge.", "Values are capped at 50 mₑ. A heavier mass is only rough, and the interpolation's noise can make it far too light.", "Coordinates of k are in the reciprocal axes of the conventional cell.", "The remaining notes are on the crystal's structure and ground state.", "The gap of a halide in r²SCAN is typically 25 to 35% too narrow, by our tests."], "caution": "Some of these results are doubtful; see the notes after them.", "values": {"electron_mass_mₑ": 0.55, "electron_masses_by_direction_mₑ": {"at 2° from c": 0.46, "along b": 0.55, "at 2° from the normal to the bc plane": 0.71}, "electron_density_of_states_mass_mₑ": 0.55, "effective_density_of_conduction_states_at_300_K_per_cm3": 1e+19, "conduction_bottom_at": "Γ", "distance_to_the_next_conduction_band_eV": 1.91, "hole_mass_mₑ": 2.7, "hole_masses_by_direction_mₑ": {"along c": 1.0, "along b": 8.0, "normal to the bc plane": "over 50"}, "hole_density_of_states_mass_mₑ": 11, "effective_density_of_valence_states_at_300_K_per_cm3": 8.6e+20, "valence_top_at": "near k = (0.5, 0.19, 0)", "distance_to_the_next_valence_band_eV": 0.0}, "structure": {"cell": {"a": 7.668, "b": 5.797, "c": 8.923, "beta": 106.9}, "sites": [["Ba", "2e", 0.1662, 0.25, 0.4107], ["Ba", "2e", 0.2017, 0.25, 0.9267], ["Zn", "2e", 0.6724, 0.25, 0.2662], ["Zn", "2e", 0.6851, 0.25, 0.8281], ["Cl", "2e", 0.62, 0.25, 0.5311], ["F", "2e", 0.7544, 0.25, 0.0678], ["F", "4f", 0.1271, 0.5075, 0.1587], ["F", "4f", 0.1396, 0.5014, 0.6549], ["F", "4f", 0.493, 0.0024, 0.1702]], "relaxed_in": "r²SCAN", "starting_structure": "a measured one from the Crystallography Open Database"}, "ground_state": {"method": "r²SCAN", "program": "dft", "energy_above_hull_meV_per_atom": 0, "magnetic_order": "none"}, "notes_on_the_results": {"notes": ["The valence band comes within 0.02 eV of its top at Γ too.", "Holes, whose edge lies at a point near k = (0.5, 0.19, 0): 1.03 mₑ along c, 7.97 along b and over 210 normal to the bc plane, with a harmonic mean of 2.72. Their band comes within 0.02 eV of that edge at Γ, where the gap counts as direct. Their density-of-states mass, with all bands and valleys, is 10.6 mₑ. At the edge's own wavevector, the next band lies 0.12 eV lower. Among the states within 0.1 eV of the edge, that vertical distance falls to zero.", "HSE06 puts the valence top at zone-boundary point k = (0.5, 0, −0.5), so the holes' masses may differ from these."]}, "run_times": {"this_property": ["r²SCAN single point with band energies, 6 runs (24 atoms, 24 k-points): from 14 s (bands at 46 k-points) to 33 s (bands at 320 k-points) on 16 vCPUs (AMD EPYC), summing to 2.5 min.", "r²SCAN single point with band energies (24 atoms, 24 k-points, bands at 1 k-point): 14 s on 4 vCPUs (AMD EPYC).", "BoltzTraP2, band interpolation and Boltzmann transport (24 atoms, 7 bands, 655 irreducible k-points): 19 s on 4 vCPUs (Intel Xeon).", "Together these used 42 vCPU-minutes."]}}